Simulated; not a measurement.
{"formula": "Hf2PdGa2", "space_group": "P4/mbm", "property": "Bader charges", "method": {"name": "r²SCAN, with Bader's analysis of the density", "program": "our DFT code", "known_error": "In our tests on over 100 crystals, our DFT code's and VASP's mean charges of an element differed by 0.01 e in the median, and by about 0.3 e at most, in perchlorates, where our DFT code's match a calculation with all the electrons."}, "notes": ["A Bader charge is not an oxidation state: in a salt it's usually smaller, and in an alloy it also counts how the atoms share the space.", "Our own script averages the atoms' charges, and gives any maximum of the density on a bond between two like atoms of a non-metal or metalloid to those atoms.", "Electrons between the atoms, as in an electride, count as an atom's unless the density has a maximum there.", "The values leave out spin–orbit coupling."], "values": {"mean_charges_e": {"Hf": 1.44, "Pd": -1.21, "Ga": -0.84}, "mean_basin_volumes_Å3": {"Hf": 15.4, "Pd": 21.8, "Ga": 17.4}}, "structure": {"cell": {"a": 6.498, "c": 4.138}, "sites": [["Hf", "4g", 0.1698, 0.6698, 0], ["Pd", "2b", 0, 0, 0.5], ["Ga", "4h", 0.3639, 0.8639, 0.5]], "relaxed_in": "r²SCAN", "starting_structure": "a calculated one from the Alexandria database"}, "ground_state": {"method": "r²SCAN", "program": "our DFT code", "energy_above_hull_meV_per_atom": 3, "magnetic_order": "none"}, "run_times": {"this_property": ["Our DFT code, r²SCAN single point with Bader charges (10 atoms, 504 k-points): 44 s on 4 vCPUs (AMD EPYC)."]}}